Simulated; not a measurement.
{"formula": "ZrCo2Zn", "space_group": "Fm-3m", "property": "magnetocrystalline anisotropy and orbital moments", "method": {"name": "r²SCAN with spin–orbit coupling, in the projected form, by second variation, summed by tetrahedra", "program": "dft", "known_error": "On 20 ferromagnetic metals in our tests, given their measured structures and orders, it had the measured easy direction for 16 and the anisotropy constant within a factor of two for 10, but another order can reverse its sign. r²SCAN has no unique form for spins that can tilt. On 60 random magnets with small cells, in the DFT code but with smearing, older PAW data and coarser k-meshes, the spin–orbit part in its multicollinear form, which we trust less, differed from the projected form's by a median of 21%, and had the other sign for 6. In the projected form, second variation came within 10% of self-consistent runs for 56 of the 58 of those that had both."}, "notes": ["The anisotropy is for 0 K, and includes the dipolar energy. We haven't tested the orbital moments against measurements.", "The remaining notes are on the crystal's structure and ground state.", "r²SCAN puts the magnetic metals Cr, Fe and Co too low in energy beside many of their compounds, so one that has been made can seem unstable, most of all where that element is among its competing phases.", "r²SCAN can give a metal moments that are too large, or that the real one lacks, and can choose the wrong order."], "caution": "The crystal's structure or ground state is in some doubt; see the notes after the results.", "values": {"anisotropy_constant_MJ_per_m3": -0.48, "anisotropy_energy_meV_per_magnetic_atom": -0.083, "easy_plane_at_right_angles_to": "c", "direction_is_clear_of_the_k_point_error": true, "orbital_moments_μB": {"spins along c": {"Co": 0.055}, "spins along a": {"Co": 0.057}}}, "structure": {"cell": {"a": 6.062}, "sites": [["Zr", "4a", 0, 0, 0], ["Co", "8c", 0.25, 0.25, 0.25], ["Zn", "4b", 0.5, 0.5, 0.5]], "relaxed_in": "r²SCAN", "starting_structure": "a calculated one from the Materials Project"}, "ground_state": {"method": "r²SCAN", "program": "dft", "energy_above_hull_meV_per_atom": 34, "magnetic_order": "antiferromagnetic"}, "notes_on_the_results": {"notes": ["In the calculated order, spins are opposed in 1/3 of the Co–Co pairs at 3.03 Å and in 2/3 at 4.29 Å. The real crystal's pattern can be another.", "Spin–orbit coupling is added to the collinear state by second variation. In r²SCAN the spin moments within atomic spheres are Co ±1.34 μB.", "The spins lie in the plane at right angles to c. Along c they cost 0.083 meV per magnetic atom more, so K = −0.48 MJ/m³, to within about 0.04 from the k-points and how they are summed. The order has less symmetry than the crystal, and this is for the domain whose spins are reversed by the shortest step along [011] and kept by that along [110].", "In meV per magnetic atom, the energy along a less that along c is made of −0.056 from spin–orbit coupling in second variation with smearing, −0.011 from removing the smearing and −0.016 from the dipolar fields between the atoms (without a sample's shape). Half the change in each element's spin–orbit energy is Zr +0.077, Co −0.132, Zn +0.002. That splits what two elements cause together equally between them, and would add up to the first part if second order were exact.", "Orbital moments are means over a site's atoms, projected on orthogonalised (Löwdin) atomic orbitals, in second variation, and positive where parallel to the atom's spin.", "The dipolar part is summed over the spin density of the run without spin–orbit coupling. It leaves out each atom's field on itself, taking an atom to be all the points that lie nearest to it. With touching spheres as the atoms, it would be −0.014 meV per magnetic atom, in place of −0.016.", "In its projected form, r²SCAN sees the spin density only along the direction that is being tested, so a tilt of the spins away from that direction has no exchange field.", "The finest k-mesh has 3,456 points. The directions' energies are summed on it by tetrahedra, which have no smearing but converge more slowly with the k-mesh. The density, the spin and orbital moments and the elements' shares have a Gaussian smearing of 0.1 eV. The PAW data and the cutoff, of 561 eV, are the defaults of the DFT code.", "The remaining notes are on the crystal's structure and ground state.", "In its magnetic order, a distortion strains the crystal by up to 2.2%, which is averaged out in the structure that is given."]}, "run_times": {"this_property": ["r²SCAN single point (8 atoms, 432 k-points, spin-polarised): 52 s on 4 vCPUs (Intel Xeon).", "NumPy and SciPy, dipolar sum over the spin density: 8 s on 4 vCPUs (Intel Xeon).", "r²SCAN single point with force-theorem magnetic anisotropy, continued from the converged state (8 atoms, 432 k-points, 3,456-point k-mesh for the non-self-consistent bands, spin-polarised): 7.3 min on 4 vCPUs (Intel Xeon).", "Together these used 33 vCPU-minutes."]}}